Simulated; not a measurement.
{"formula": "NbSbO5", "space_group": "C2/c", "property": "effective masses", "method": {"name": "r²SCAN without spin–orbit coupling or phonons, as the bare bands' conductivity masses, averaged over each edge's carriers at 300 K", "program": "The DFT code and BoltzTraP2 26.3.1", "known_error": "In our tests against HSE06 with spin–orbit coupling, r²SCAN's mean masses were 8% off for the electrons of 12 semiconductors and 13% off for the holes of nine, which were mostly too light."}, "notes": ["A carrier's mass is the harmonic mean over directions.", "The distance to the next band is the least at one k-point, among the states within 0.1 eV of the edge.", "Coordinates of k are in the reciprocal axes of the conventional cell.", "The remaining notes are on the crystal's structure and ground state.", "The gap in r²SCAN is typically 20 to 30% too narrow, by our tests."], "caution": "The crystal's structure or ground state is in some doubt; see the notes after the results.", "structure": {"cell": {"a": 8.438, "b": 6.194, "c": 7.24, "beta": 115.18}, "sites": [["Nb", "4e", 0, 0.4706, 0.25], ["Sb", "4a", 0, 0, 0], ["O", "4e", 0, 0.1238, 0.25], ["O", "8f", 0.0139, 0.3111, 0.9551], ["O", "8f", 0.2472, 0.4673, 0.3657]], "relaxed_in": "r²SCAN", "starting_structure": "a calculated one from the Alexandria database"}, "values": {"electron_mass_mₑ": 0.76, "electron_masses_by_direction_mₑ": {"at 17° from c": 0.61, "at 17° from the normal to the bc plane": 0.79, "along b": 0.96}, "electron_density_of_states_mass_mₑ": 1.2, "effective_density_of_conduction_states_at_300_K_per_cm3": 3.2e+19, "conduction_bottom_at": "near k = (0, 0.71, 0)", "distance_to_the_next_conduction_band_eV": 0.86, "hole_mass_mₑ": 1.9, "hole_masses_by_direction_mₑ": {"normal to the bc plane": 1.5, "along b": 1.6, "along c": 3.8}, "hole_density_of_states_mass_mₑ": 2.0, "effective_density_of_valence_states_at_300_K_per_cm3": 7.3e+19, "valence_top_at": "Γ", "distance_to_the_next_valence_band_eV": 0.31}, "ground_state": {"method": "r²SCAN", "program": "dft", "energy_above_hull_meV_per_atom": 23, "magnetic_order": "none"}, "notes_on_the_results": {"notes": ["The remaining notes are on the crystal's structure and ground state.", "The crystal lies 23 meV per atom above another structure of this formula, one from our own calculations in space group P-1."]}, "run_times": {"this_property": ["r²SCAN single point with band energies, 5 runs (14 atoms, 60 k-points): from 9 s (bands at 88 k-points) to 33 s (bands at 258 k-points) on 16 vCPUs, summing to 84 s.", "r²SCAN single point with band energies (14 atoms, 60 k-points, bands at 1 k-point): 9 s on 4 vCPUs (AMD EPYC).", "BoltzTraP2, band interpolation and Boltzmann transport (14 atoms, 4 bands, 604 irreducible k-points): 7 s on 4 vCPUs (AMD EPYC).", "Together these used 23 vCPU-minutes."]}}